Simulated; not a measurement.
{"formula": "Ca2Cu5Al5", "space_group": "Pmmm", "property": "surface energy and work function", "of": {"face": "(0 1 0)", "terminations": ["half a plane of Al, with CaCu2Al at 1.33 Å beneath it as cut", "half a plane of Al, with CaCu3 at 1.33 Å beneath it as cut"]}, "method": {"name": "r²SCAN on a slab", "program": "dft", "known_error": "In our r²SCAN tests, work functions were 0.2 eV too low on average and up to 0.7 (37 faces of 16 crystals), and five elements' mean surface energies within 21% of measurement; compounds' are untested."}, "notes": ["The surface stress is rough: in our test on one face of a metal, it went from 0.8 to 1.9 N/m with the mesh and the thickness.", "The cut leaves half of one plane on each side, and a face that ends in a whole plane can have very different values.", "The slab's two sides differ, so its energy and stress are their means, and any pair of numbers is in the order of the terminations.", "The slab is bare and stoichiometric. A learned potential (PET-OMat) chose its cut and starting positions, from which r²SCAN relaxed it, with its middle held. A reconstruction may have been missed, and no other thickness was tried."], "structure": {"cell": {"a": 4.078, "b": 5.324, "c": 9.104}, "sites": [["Ca", "1a", 0, 0, 0], ["Ca", "1g", 0, 0.5, 0.5], ["Cu", "1d", 0.5, 0, 0.5], ["Cu", "2q", 0, 0, 0.3389], ["Cu", "2r", 0, 0.5, 0.1679], ["Al", "1f", 0.5, 0.5, 0], ["Al", "4v", 0.5, 0.2498, 0.2603]], "relaxed_in": "r²SCAN", "starting_structure": "a guess, made by putting other elements into another crystal's structure, and relaxing or resizing it with learned potentials", "slab": {"atoms": 48, "thickness_A": 10.6, "surface_cell": {"a": 8.16, "b": 9.1, "gamma": 90.0}}}, "values": {"mean_surface_energy_J_per_m2": 1.38, "work_function_eV": [4.02, 3.98], "mean_tensile_surface_stress_averaged_over_directions_N_per_m": 0.5, "outer_atoms_move_out_from_slab_middle_A": [{"Al": -0.07}, {"Al": -0.06}]}, "ground_state": {"method": "r²SCAN", "program": "dft", "energy_above_hull_meV_per_atom": 6, "magnetic_order": "none"}, "notes_on_the_results": {"notes": ["The cut breaks 16.2 Ca–Al (3.27 to 3.40 Å), 16.2 Ca–Cu (3.04 to 3.35 Å), 13.5 Cu–Al (2.54 to 2.58 Å), 8.1 Al–Al (2.66 to 2.72 Å) and 5.4 Cu–Cu (3.08 Å) bonds per nm², for the two new faces together.", "Another cut of this face gives 1.37 J/m², as the mean of its two sides."]}, "run_times": {"this_property": ["The learned potential PET-OMat, first guess at the structure, which DFT may not use (12 atoms): 7 s on 4 vCPUs (AMD EPYC).", "The learned potential PET-OMat, screening and relaxations of candidate slabs, 3 runs (at most 112 atoms): from 40 s (1 face) to 4.8 min (13 faces) on 16 vCPUs (AMD EPYC), summing to 6.2 min.", "r²SCAN relaxation in a fixed cell, 5 runs (cell with vacuum): from 39 s (24 atoms, 63 k-points, 4 steps) to 1.9 min (48 atoms, 20 k-points, 5 steps) on 16 vCPUs (Intel Xeon), summing to 5.5 min.", "r²SCAN single point, 9 runs: from 13 s (12 atoms, 1,092 k-points) to 2.7 min (36 atoms, 84 k-points, cell with vacuum) on 16 vCPUs (Intel Xeon), summing to 9.7 min.", "Together these used 5.7 vCPU-hours.", "These runs were for 5 cuts of its faces together."]}}